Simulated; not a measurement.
{"formula": "C9H6FNO3S", "space_group": "P-1", "property": "effective masses", "method": {"name": "r²SCAN+rVV10 without spin–orbit coupling or phonons, as the bare bands' conductivity masses, averaged over each edge's carriers at 300 K", "program": "The DFT code and BoltzTraP2 26.3.1"}, "notes": ["A carrier's mass is the harmonic mean over directions.", "The distance to the next band is the least at one k-point, among the states within 0.1 eV of the edge.", "A density-of-states mass gives the effective density of states at 300 K, and can lie under the conductivity mass where a band isn't parabolic.", "Coordinates of k are in the reciprocal axes of the conventional cell.", "The remaining notes are on the crystal's structure and ground state.", "In a crystal of molecules, the gap in r²SCAN+rVV10 was typically 35 to 45% narrower than by G₀W₀ in our tests."], "values": {"electron_mass_mₑ": 5.1, "electron_masses_by_direction_mₑ": {"at 5° from [1−1−1]": 3.5, "at 24° from [01−1]": 5.8, "at 8° from a": 7.9}, "electron_density_of_states_mass_mₑ": 4.2, "effective_density_of_conduction_states_at_300_K_per_cm3": 2.2e+20, "conduction_bottom_at": "zone-boundary point k = (0.5, 0.5, 0.5)", "distance_to_the_next_conduction_band_eV": 0.16, "hole_mass_mₑ": 5.8, "hole_masses_by_direction_mₑ": {"at 3° from b": 2.6, "at 8° from a": 9.4, "at 5° from the normal to the ab plane": 43}, "hole_density_of_states_mass_mₑ": 5.1, "effective_density_of_valence_states_at_300_K_per_cm3": 2.9e+20, "valence_top_at": "zone-boundary point k = (0.5, 0.5, 0.5)", "distance_to_the_next_valence_band_eV": 0.17}, "structure": {"cell": {"a": 5.508, "b": 7.437, "c": 11.375, "alpha": 72, "beta": 76.8, "gamma": 86.61}, "sites": [["C", "2i", 0.0536, 0.2794, 0.2341], ["C", "2i", 0.0668, 0.2384, 0.4675], ["C", "2i", 0.1006, 0.1673, 0.685], ["C", "2i", 0.1348, 0.7578, 0.2848], ["C", "2i", 0.1704, 0.6884, 0.5017], ["C", "2i", 0.1736, 0.2361, 0.3381], ["C", "2i", 0.2011, 0.1654, 0.5621], ["C", "2i", 0.2351, 0.2482, 0.1406], ["C", "2i", 0.2695, 0.686, 0.3785], ["H", "2i", 0.1368, 0.6806, 0.7685], ["H", "2i", 0.2145, 0.7571, 0.1887], ["H", "2i", 0.2054, 0.1071, 0.7577], ["H", "2i", 0.2772, 0.6327, 0.574], ["H", "2i", 0.3827, 0.1046, 0.54], ["H", "2i", 0.4529, 0.6281, 0.355], ["O", "2i", 0.2588, 0.0709, 0.9729], ["O", "2i", 0.3871, 0.4082, 0.8957], ["O", "2i", 0.4476, 0.1922, 0.1787], ["N", "2i", 0.4073, 0.1863, 0.3052], ["S", "2i", 0.2373, 0.2553, 0.9856], ["F", "2i", 0.0416, 0.6843, 0.0112]], "relaxed_in": "r²SCAN+rVV10", "starting_structure": "a measured one from the Crystallography Open Database"}, "ground_state": {"method": "r²SCAN+rVV10", "program": "dft", "energy_above_hull_meV_per_atom": 385, "magnetic_order": "none"}, "notes_on_the_results": {"notes": ["The remaining notes are on the crystal's structure and ground state.", "Its volume ends 11% smaller and its cell's b ends 7% shorter than in the measured structure from which it began. The calculation leaves out thermal and zero-point expansion."], "on_the_method": {"known_error": "We have no test on crystals of molecules or on bands as narrow as its electrons' and holes', whose masses depend strongly on the functional, and whose real carriers often hop as small polarons."}}, "run_times": {"this_property": ["r²SCAN+rVV10 single point with band energies, 4 runs (42 atoms, 24 k-points): from 18 s (bands at 76 k-points) to 32 s (bands at 320 k-points) on 16 vCPUs, summing to 1.7 min.", "BoltzTraP2, band interpolation and Boltzmann transport (42 atoms, 6 bands, 333 irreducible k-points): 4 s on 4 vCPUs (AMD EPYC).", "Together these used 28 vCPU-minutes."]}}